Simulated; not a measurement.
{"formula": "Ba2CeMoO6", "space_group": "I4/m", "property": "band gap", "method": {"name": "HSE06, without phonons or spin–orbit coupling", "program": "dft", "known_error": "In our one test on a magnet of a 4d or 5d metal HSE06's gap was about 2 eV wider than the measured one, and in 44 magnetic insulators of 3d metals it missed by 0.7 eV on average."}, "notes": ["Whether the gap is direct is judged in the zone of the magnetic cell, which is twice as large as the crystal's primitive cell and folds its bands.", "An atomic sphere holds only a third to three quarters of a 4d or 5d ion's spin.", "The remaining notes are on the crystal's structure and ground state.", "The gap in r²SCAN+U may be too narrow, but a U on Mo or W can also open a gap in a crystal that is really a metal.", "r²SCAN+U can choose the wrong magnetic order, or give one to a crystal that really has none."], "caution": "Some of these results are doubtful; see the notes after them.", "values": {"band_gap_eV": 1.31, "gap_type": "direct", "least_direct_gap_eV": 1.31, "sizes_of_the_largest_moments_within_atomic_spheres_μB": {"Mo": 1.03}}, "structure": {"cell": {"a": 5.975, "c": 8.633}, "sites": [["Ba", "4d", 0, 0.5, 0.25], ["Ce", "2a", 0, 0, 0], ["Mo", "2b", 0, 0, 0.5], ["O", "4e", 0, 0, 0.2561], ["O", "8h", 0.2298, 0.2988, 0]], "relaxed_in": "r²SCAN+U (U = 1 eV on Ce and 2.7 eV on Mo)", "starting_structure": "a calculated one, made by putting other elements into a structure from the Materials Project or the Crystallography Open Database and relaxing it with the learned potential PET-OMat"}, "ground_state": {"method": "r²SCAN+U", "program": "dft", "energy_above_hull_meV_per_atom": 8, "band_gap_eV": 1.2, "magnetic_order": "antiferromagnetic"}, "notes_on_the_results": {"notes": ["HSE06 can hold up moments and open a false gap in a compound of a 4d or 5d metal that is really a metal, as many ruthenates and molybdates are.", "The remaining notes are on the crystal's structure and ground state.", "The crystal's relaxation began in space group P-1 with 10 atoms in the primitive cell, and ended within 0.03 Å of the higher symmetry of space group I4/m."]}, "run_times": {"this_property": ["HSE06 single point with band energies, 2 runs (20 atoms, 24 k-points, bands at 5 k-points, spin-polarised): 3.8 to 4.9 min each on 16 vCPUs (AMD EPYC).", "PBEsol+U single point, 2 runs (20 atoms, 8 k-points, spin-polarised): 16 to 25 s each on 4 vCPUs (Intel Xeon).", "PBEsol+U search for the lowest filling of the orbitals (20 atoms, 8 k-points, spin-polarised, light settings): 98 s on 4 vCPUs (AMD EPYC).", "Together these used 2.5 vCPU-hours."]}}